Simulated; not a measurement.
{"series": "Guests put into the same voids of amorphous Ni₅₀Ta₅₀, in which only the guest changes", "guest": "K", "host": "amorphous Ni₅₀Ta₅₀", "what": "One extra K atom, put in turn into each cell's roomiest void and the roomiest that lies 4.5 Å or more from that, and the lowest way that was found out of the place in which it comes to rest. That can be the site of a host atom, which it has pushed away. These are single hops, often uphill or with neighbours moving too, and not a path across the film.", "method": "Plane-wave PAW DFT in our DFT code, in neutral cells at the host's own lattice, with a Gaussian smearing of 0.1 eV and no vibrational terms. r²SCAN relaxed the atoms to about 0.025 eV/Å, and ran climbing-image elastic bands to 0.06, at the one k-point (¼, ¼, ¼) and without the program's default test that a top has only one unstable direction. Its energies are single points with a search for lower electronic states, on a shifted 2×2×2 mesh, with a smooth cutoff centred on 510 eV, and are extrapolated to no smearing. PBEsol and RPBE have the same structures, scaled to the host's volume in that functional, with no relaxation or search of their own, so a very low barrier can come out negative. They start from r²SCAN's state, or for a foreign guest from V to Ni afresh, with a moment on it.", "search": "The learned potential PET-MAD-S 1.6 let the guest fall, up to six times, to any lower state that it found within 2 Å or behind a barrier under 0.3 eV. It then pulled it in up to 16 directions until it rested in a well 2 Å or more away, and relaxed up to six of those paths. r²SCAN ran up to four of the lowest. From r²SCAN's start, another learned potential then made bands to up to 32 points around the guest, and r²SCAN ran up to three of the lowest. Where r²SCAN met a lower start, both searches proposed again from there, for up to six rounds in all. r²SCAN's lowest band from the last start that moves the guest 1.8 Å or more is given, with any that ends in a well preferred.", "definitions": "The solution energy is the cell's with the guest, less the host's and that of an atom of the guest's element. Where the host relaxed to a lower state once the guest was taken out, that state is the reference (host_settled_by_eV). The barrier is the path's top over its start, and the top over the element is the sum of those two. Any settling of the glass along the path counts in its top and end. An element's reference is its crystal, relaxed in each functional: body-centred cubic K. A rate is (kT/h) exp(−barrier/kT), with that prefactor assumed, for a guest that is already at the start. It ignores the hop back, and so is no rate of diffusion. Neighbours lie within 0.45 Å of the sum of the two covalent radii. Charges and volumes are Bader's, and are null where the program warned of unstable basins at or beside the guest, and for Be, whose charges proved erratic. Moments are Hirshfeld's, and in a host that is otherwise no magnet a small one on the cell alone may be an artefact. atoms_near lists those within 3.6 Å of the guest, by their x, y and z from it in Å. band is at the one k-point, and gives each image's distance of the guest from its start in Å, and its energy in eV. Of the other bands, an unfinished one was usually stopped as too high, so its top is no saddle, and one to no well ends under 0.05 eV below its top. band's_warnings are the program's own codes. estimated_change_at_a_relaxed_volume_eV comes from the pressures and the bulk modulus, and isn't included in any value.", "lab_check": "This missed its check. In 16 scored cases in glasses of metals alone, the main method's mean barrier was on average 48% from the measured activation energy of diffusion (Hahn et al., 1987; Dörner and Mehrer, 1991; Sharma et al., 1994; Faupel et al., 2003; Rigoni et al., 2024), and too low in all, where our mark was 20%. So these single hops' barriers and rates shouldn't be taken for those of long-range diffusion. Changes between guests in one glass were off by a mean of 0.18 eV, or 65% of their measured size, and 8 of the 8 over 0.3 eV had the right sign. Ag's mean barrier in CuZr was 32% over a doubtful measurement that we had set aside beforehand. No solution energy was checked.", "known_errors": "Sites differ, so in nitrides and carbides a case's mean solution energy has a standard error of about 0.24 eV (34% of its typical size), and its mean barrier one of 0.23 eV (18%). In other hosts those are 0.16 eV (26%) and 0.18 eV (16%). A missed path leaves a barrier too high, and a missed site leaves a solution energy too high and usually its barrier too low. A settling of the glass that no run exposed counts as binding, and leaves a solution energy too low. The later rounds of the search lowered the first round's top by over 0.1 eV in 161 of 791 voids. In 5% of hops the motion across the top is chiefly the host's, so the barrier of the guest's own step may differ. In 15 cases, a search twice as hard from another seed moved 90 solution energies by a mean of 0.24 eV (31% of their mean size): 22 down and 14 up by over 0.1 eV, and at worst by 2.0. It moved 88 barriers by a mean of 0.29 eV (22% of their mean size): 22 down and 24 up by over 0.1 eV, and at worst by 2.5. It moved those 15 cases' mean barriers by a mean of 0.16 eV (12% of their mean size). Going from the one k-point to the mesh moved 1309 barriers of voids and vacancies by a mean of 0.05 eV (5% of their mean size), and a 3×3×3 mesh then moved 16 voids' barriers by a mean of 0.02 eV (1% of their mean size). VASP's r²SCAN, on the same structures, differed from 23 barriers by a mean of 0.005 eV (0.5% of their mean size). The test of a top's order left 13 voids' barriers unchanged, 12 of them in metallic glasses. Three more, in trial cells of nitrides, gave no comparison, as the repeat found a lower start. No larger cell was tried.", "the_host": {"cells": "3 periodic cells with no surface, chosen from four or five for a low energy and no strong Bragg peak, though so small a cell can be partly ordered or demixed. Learned potentials quenched them from the melt (NEP89, under 1 GPa, at about 2 and 8 K/ps). The learned PET-MAD-S 1.6 annealed each briefly and kept whichever of 450 or more local disturbances, swaps of unlike atoms among them, lowered it, and r²SCAN relaxed it to about zero stress. Such a glass can still settle further, and a deposited film can be more porous, less pure or crystalline.", "atoms_in_a_cell": {"Ni": 50, "Ta": 50}, "in_r²SCAN_without_spin": {"density_g_cm3": 13.91, "one_cell's_rough_bulk_modulus_GPa": 230, "states_at_the_Fermi_level_per_eV_and_atom": 0.83, "mean_Bader_charges_e": {"Ni": -0.81, "Ta": 0.81}}}, "over_the_voids": {"solution_energy_eV": {"count": 6, "mean": {"r²SCAN": 6.1, "PBEsol": 5.88, "RPBE": 6.03}, "r²SCAN's_range": [5.4, 6.75], "r²SCAN's_standard_error": 0.23, "methods'_agreement_beyond_0.05_eV": {"on_each_member's_sign": {"agree": 6, "disagree": 0}, "on_each_pair's_order": {"agree": 14, "disagree": 0, "too_close_to_tell": 1}}}, "barrier_eV": {"count": 6, "mean": {"r²SCAN": 1.32, "PBEsol": 1.4, "RPBE": 1.3}, "r²SCAN's_range": [0.46, 2.01], "r²SCAN's_standard_error": 0.27, "methods'_agreement_beyond_0.05_eV": {"on_each_member's_sign": {"agree": 6, "disagree": 0}, "on_each_pair's_order": {"agree": 14, "disagree": 1}}}, "top_over_the_element_eV": {"count": 6, "mean": {"r²SCAN": 7.42, "PBEsol": 7.28, "RPBE": 7.32}, "r²SCAN's_range": [7.17, 7.96], "r²SCAN's_standard_error": 0.13, "methods'_agreement_beyond_0.05_eV": {"on_each_member's_sign": {"agree": 6, "disagree": 0}, "on_each_pair's_order": {"agree": 11, "disagree": 3, "too_close_to_tell": 1}}}}, "voids": [{"cell": 1, "took_the_site_of_a_host_atom": "Ni", "solution_energy_eV": {"r²SCAN": 6.52, "PBEsol": 6.27, "RPBE": 6.58}, "barrier_eV": {"r²SCAN": 1.09, "PBEsol": 1.18, "RPBE": 0.97}, "top_over_the_element_eV": {"r²SCAN": 7.61, "PBEsol": 7.45, "RPBE": 7.56}, "end_over_start_eV": {"r²SCAN": -0.61, "PBEsol": -0.53, "RPBE": -0.85}, "log10_of_the_hop's_rate_per_s": {"100 °C": {"r²SCAN": -1.8, "PBEsol": -3.1, "RPBE": -0.3, "spread": 2.8}, "400 °C": {"r²SCAN": 5.0, "PBEsol": 4.3, "RPBE": 5.9, "spread": 1.6}}, "in_r²SCAN": {"start's_distance_from_the_void_Å": 1.3, "at_the_start": {"neighbours": {"Ni": {"count": 6, "shortest_Å": 2.5, "mean_Å": 2.88}, "Ta": {"count": 9, "shortest_Å": 2.61, "mean_Å": 3.2}}, "charge_e": 0.39, "volume_Å³": 12.8, "moment_μB": 0.0, "atoms_near": "Ni -2.27 0.63 0.84; Ni 1.28 -1.02 -1.91; Ni 1.10 1.56 -1.75; Ta -0.13 -0.63 2.53; Ta -1.42 -0.03 -2.38; Ta 1.92 1.84 0.93; Ta 1.34 -2.46 1.10; Ni 2.95 0.25 -0.75; Ta -1.15 -2.77 -0.76; Ta -0.86 2.58 1.63; Ni 2.72 -0.35 1.63; Ta -1.26 2.75 -1.52; Ni -3.11 -1.20 -0.76"}, "host_atoms_displaced_over_1_Å_at_the_start": {"Ni": 1}, "rise_in_the_cell's_pressure_on_insertion_GPa": 3.73, "estimated_change_at_a_relaxed_volume_eV": {"solution_energy": -0.27, "barrier": -0.08}, "at_the_top": {"neighbours": {"Ni": {"count": 8, "shortest_Å": 2.45, "mean_Å": 2.99}, "Ta": {"count": 9, "shortest_Å": 2.58, "mean_Å": 3.23}}, "charge_e": 0.41, "volume_Å³": 12.7, "moment_μB": 0.0, "atoms_near": "Ni -1.19 -1.10 1.83; Ta -0.06 -1.95 -1.69; Ta 0.44 2.24 -1.28; Ni 2.42 0.14 -1.13; Ta 0.24 0.98 2.54; Ni -2.01 1.38 1.44; Ni 1.80 -2.19 0.22; Ni 2.24 2.19 0.33; Ta -1.95 0.49 -2.45; Ta 2.82 0.11 1.54; Ta -3.23 -0.20 0.09; Ni -0.37 3.09 1.08; Ni -2.32 2.28 -0.72; Ni -2.09 -2.61 0.06"}, "moving_most_across_the_top": "Ta, 2.6 Å from the guest", "at_the_end": {"neighbours": {"Ni": {"count": 8, "shortest_Å": 2.66, "mean_Å": 3.03}, "Ta": {"count": 10, "shortest_Å": 2.89, "mean_Å": 3.35}}, "charge_e": 0.53, "volume_Å³": 14.0, "moment_μB": 0.0}, "jump_Å": 3.0, "neighbours_left_behind": 8, "other_atoms_that_moved_over_1_Å": ["Ta 2.8", "Ni 2.5", "Ni 1.8", "Ni 1.5", "Ta 1.1"], "band": [[0.0, 0.0], [0.4, 0.16], [0.5, 0.47], [1.4, 0.95], [2.0, 1.08], [2.4, 0.89], [2.5, 0.45], [2.7, 0.24], [2.9, 0.15], [3.0, -0.13], [3.0, -0.54]], "other_bands'_tops_eV": ["1.42", "1.39 (unfinished)"], "moved_with_spin": false, "rise_in_the_cell's_pressure_from_start_to_top_GPa": 0.49}}, {"cell": 1, "took_the_site_of_a_host_atom": "Ni", "solution_energy_eV": {"r²SCAN": 6.75, "PBEsol": 6.39, "RPBE": 6.67}, "barrier_eV": {"r²SCAN": 0.46, "PBEsol": 0.51, "RPBE": 0.51}, "top_over_the_element_eV": {"r²SCAN": 7.21, "PBEsol": 6.9, "RPBE": 7.18}, "end_over_start_eV": {"r²SCAN": -0.35, "PBEsol": -0.24, "RPBE": -0.31}, "log10_of_the_hop's_rate_per_s": {"100 °C": {"r²SCAN": 6.7, "PBEsol": 6.0, "RPBE": 6.0, "spread": 0.7}, "400 °C": {"r²SCAN": 9.7, "PBEsol": 9.3, "RPBE": 9.3, "spread": 0.4}}, "in_r²SCAN": {"start's_distance_from_the_void_Å": 1.2, "at_the_start": {"neighbours": {"Ni": {"count": 7, "shortest_Å": 2.55, "mean_Å": 3.02}, "Ta": {"count": 10, "shortest_Å": 2.61, "mean_Å": 3.26}}, "charge_e": 0.43, "volume_Å³": 13.0, "moment_μB": 0.0, "atoms_near": "Ni -1.08 -1.22 -1.96; Ta -1.25 2.29 0.06; Ni -0.33 -2.52 0.66; Ta 2.30 -1.03 0.75; Ni -1.75 0.48 1.97; Ni -2.86 -0.12 -0.35; Ta 2.41 1.54 -0.94; Ni 0.09 2.09 -2.24; Ta 0.94 -0.47 -2.94; Ta 0.15 -1.21 2.92; Ta 1.04 2.42 2.03; Ta -2.09 1.05 -2.71"}, "host_atoms_displaced_over_1_Å_at_the_start": {"Ni": 1}, "rise_in_the_cell's_pressure_on_insertion_GPa": 3.72, "estimated_change_at_a_relaxed_volume_eV": {"solution_energy": -0.27, "barrier": 0.0}, "at_the_top": {"neighbours": {"Ni": {"count": 8, "shortest_Å": 2.77, "mean_Å": 3.14}, "Ta": {"count": 9, "shortest_Å": 2.52, "mean_Å": 3.17}}, "charge_e": 0.4, "volume_Å³": 13.0, "moment_μB": 0.0, "atoms_near": "Ta -2.11 1.12 -0.81; Ta 1.43 -2.07 -0.39; Ta 0.25 1.99 1.83; Ni -2.43 -0.59 1.19; Ni 1.54 -0.73 2.23; Ta 2.02 0.47 -1.93; Ni -1.48 -1.67 -2.02; Ni -0.51 1.05 -2.83; Ni 3.03 0.04 0.63; Ta -0.45 -2.19 2.25; Ni -0.93 -3.09 -0.10; Ta 0.59 3.02 -1.32; Ni -1.27 3.23 0.24"}, "moving_most_across_the_top": "Ni, 3.0 Å from the guest", "at_the_end": {"neighbours": {"Ni": {"count": 8, "shortest_Å": 2.64, "mean_Å": 3.09}, "Ta": {"count": 9, "shortest_Å": 2.67, "mean_Å": 3.2}}, "charge_e": 0.47, "volume_Å³": 13.4, "moment_μB": 0.0}, "jump_Å": 2.47, "neighbours_left_behind": 8, "other_atoms_that_moved_over_1_Å": ["Ta 2.1", "Ni 1.9", "Ta 1.5", "Ni 1.2"], "band": [[0.0, 0.0], [0.5, 0.14], [1.0, 0.38], [1.4, 0.47], [1.7, 0.25], [2.0, -0.06], [2.0, 0.17], [2.0, 0.2], [2.2, -0.04], [2.4, -0.32], [2.5, -0.4]], "other_bands'_tops_eV": ["0.47"], "moved_with_spin": false, "rise_in_the_cell's_pressure_from_start_to_top_GPa": -0.03}}, {"cell": 2, "took_the_site_of_a_host_atom": "Ta", "solution_energy_eV": {"r²SCAN": 5.4, "PBEsol": 5.19, "RPBE": 5.42}, "barrier_eV": {"r²SCAN": 2.01, "PBEsol": 2.25, "RPBE": 1.92}, "top_over_the_element_eV": {"r²SCAN": 7.41, "PBEsol": 7.44, "RPBE": 7.34}, "end_over_start_eV": {"r²SCAN": 0.6, "PBEsol": 0.83, "RPBE": 0.54}, "log10_of_the_hop's_rate_per_s": {"100 °C": {"r²SCAN": -14.3, "PBEsol": -17.4, "RPBE": -13.1, "spread": 4.3}, "400 °C": {"r²SCAN": -1.9, "PBEsol": -3.7, "RPBE": -1.3, "spread": 2.4}}, "in_r²SCAN": {"start's_distance_from_the_void_Å": 1.8, "at_the_start": {"neighbours": {"Ni": {"count": 7, "shortest_Å": 2.6, "mean_Å": 3.17}, "Ta": {"count": 10, "shortest_Å": 2.86, "mean_Å": 3.23}}, "charge_e": 0.48, "volume_Å³": 13.8, "moment_μB": 0.0, "atoms_near": "Ni -0.21 2.50 -0.70; Ta 2.25 0.94 -1.50; Ta -1.49 -1.91 1.65; Ta 2.58 0.16 1.42; Ta -2.91 0.53 0.14; Ni 1.60 2.45 0.78; Ni 2.63 -1.34 -0.74; Ni 1.29 -2.22 1.68; Ta -1.51 -1.64 -2.11; Ta -1.30 0.78 2.78; Ni 1.16 -1.32 -2.63; Ta 0.70 -3.02 -0.74; Ta -1.95 1.26 -2.26; Ni -0.72 3.06 1.69"}, "host_atoms_displaced_over_1_Å_at_the_start": {"Ni": 1, "Ta": 2}, "rise_in_the_cell's_pressure_on_insertion_GPa": 4.0, "estimated_change_at_a_relaxed_volume_eV": {"solution_energy": -0.31, "barrier": -0.24}, "at_the_top": {"neighbours": {"Ni": {"count": 7, "shortest_Å": 2.44, "mean_Å": 2.7}, "Ta": {"count": 9, "shortest_Å": 2.85, "mean_Å": 3.44}}, "charge_e": 0.5, "volume_Å³": 13.3, "moment_μB": 0.0, "atoms_near": "Ni 0.45 -2.04 1.28; Ni -1.63 1.50 1.23; Ni -1.06 -0.65 -2.31; Ni 0.21 -2.47 -1.09; Ni 1.05 2.57 0.12; Ta 2.49 0.13 1.38; Ni 0.08 1.63 -2.38; Ni 0.41 1.64 2.37; Ta -2.89 0.22 -0.69; Ta 2.39 1.31 -1.53; Ta -1.63 2.93 -0.92; Ta -2.28 -2.59 -0.42; Ta 0.91 -0.79 3.39"}, "moving_most_across_the_top": "Ni, 2.4 Å from the guest", "at_the_end": {"neighbours": {"Ni": {"count": 7, "shortest_Å": 2.55, "mean_Å": 2.81}, "Ta": {"count": 10, "shortest_Å": 2.72, "mean_Å": 3.45}}, "charge_e": 0.53, "volume_Å³": 13.6, "moment_μB": 0.0}, "jump_Å": 2.23, "neighbours_left_behind": 7, "other_atoms_that_moved_over_1_Å": ["Ni 3.0", "Ta 1.9", "Ta 1.4", "Ta 1.3", "Ni 1.1", "Ta 1.1", "Ni 1.1"], "band": [[0.0, 0.0], [0.2, 0.34], [0.3, 1.01], [0.3, 0.97], [0.6, 0.99], [1.1, 1.21], [1.5, 1.34], [1.9, 1.77], [2.1, 2.11], [2.3, 1.29], [2.2, 0.65]], "other_bands'_tops_eV": ["2.46 (unfinished)"], "moved_with_spin": false, "rise_in_the_cell's_pressure_from_start_to_top_GPa": 1.34}}, {"cell": 2, "solution_energy_eV": {"r²SCAN": 5.51, "PBEsol": 5.31, "RPBE": 5.47}, "barrier_eV": {"r²SCAN": 1.68, "PBEsol": 1.67, "RPBE": 1.56}, "top_over_the_element_eV": {"r²SCAN": 7.18, "PBEsol": 6.97, "RPBE": 7.03}, "end_over_start_eV": {"r²SCAN": 0.57, "PBEsol": 0.75, "RPBE": 0.61}, "log10_of_the_hop's_rate_per_s": {"100 °C": {"r²SCAN": -9.8, "PBEsol": -9.6, "RPBE": -8.2, "spread": 1.6}, "400 °C": {"r²SCAN": 0.6, "PBEsol": 0.7, "RPBE": 1.5, "spread": 0.9}}, "in_r²SCAN": {"start's_distance_from_the_void_Å": 2.0, "at_the_start": {"neighbours": {"Ni": {"count": 6, "shortest_Å": 2.53, "mean_Å": 2.99}, "Ta": {"count": 10, "shortest_Å": 2.77, "mean_Å": 3.32}}, "charge_e": 0.5, "volume_Å³": 13.9, "moment_μB": 0.0, "atoms_near": "Ni -0.21 2.51 0.23; Ni 1.31 -1.00 2.14; Ta -1.03 -1.72 -1.90; Ta 1.60 0.54 -2.26; Ni 1.26 1.57 2.05; Ta -2.33 -1.34 1.52; Ni -2.92 0.08 -1.16; Ni -1.13 0.91 -2.81; Ta 1.23 -2.93 -0.44; Ta -2.65 1.56 0.94; Ta -0.60 0.24 3.25; Ta 3.29 -0.95 0.30; Ni 0.26 2.84 -2.07; Ta 2.44 2.54 -0.11"}, "host_atoms_displaced_over_1_Å_at_the_start": {"Ni": 4}, "rise_in_the_cell's_pressure_on_insertion_GPa": 4.22, "estimated_change_at_a_relaxed_volume_eV": {"solution_energy": -0.34, "barrier": -0.06}, "at_the_top": {"neighbours": {"Ni": {"count": 7, "shortest_Å": 2.54, "mean_Å": 2.99}, "Ta": {"count": 11, "shortest_Å": 2.72, "mean_Å": 3.48}}, "charge_e": 0.47, "volume_Å³": 13.5, "moment_μB": 0.0, "atoms_near": "Ni 0.75 2.42 -0.20; Ni 0.33 1.48 2.10; Ta 2.58 -0.83 -0.29; Ta -0.54 -2.69 -0.08; Ni -2.58 -0.79 0.55; Ni -1.61 0.49 -2.28; Ni 1.44 -1.35 2.19; Ta 0.65 -1.08 -2.75; Ta -2.09 2.21 0.16; Ta -2.09 0.71 2.50; Ta -2.24 -1.85 -2.03; Ni -0.94 2.68 -2.14"}, "moving_most_across_the_top": "Ni, 5.2 Å from the guest", "at_the_end": {"neighbours": {"Ni": {"count": 6, "shortest_Å": 2.45, "mean_Å": 2.86}, "Ta": {"count": 10, "shortest_Å": 2.77, "mean_Å": 3.39}}, "charge_e": 0.48, "volume_Å³": 13.6, "moment_μB": 0.0}, "jump_Å": 2.47, "neighbours_left_behind": 7, "other_atoms_that_moved_over_1_Å": ["Ni 2.1", "Ni 2.0", "Ni 1.7", "Ta 1.3"], "band": [[0.0, 0.0], [0.3, 0.12], [0.5, 0.23], [0.8, 0.5], [1.2, 1.1], [1.5, 1.64], [1.9, 1.71], [2.0, 1.52], [2.1, 1.01], [2.3, 0.67], [2.5, 0.56]], "other_bands'_tops_eV": ["2.00 (unfinished)", "2.15 (unfinished)"], "moved_with_spin": false, "rise_in_the_cell's_pressure_from_start_to_top_GPa": 0.35}}, {"cell": 3, "took_the_site_of_a_host_atom": "Ta", "solution_energy_eV": {"r²SCAN": 5.97, "PBEsol": 5.86, "RPBE": 5.82}, "barrier_eV": {"r²SCAN": 1.99, "PBEsol": 1.95, "RPBE": 2.05}, "top_over_the_element_eV": {"r²SCAN": 7.96, "PBEsol": 7.82, "RPBE": 7.87}, "end_over_start_eV": {"r²SCAN": 0.3, "PBEsol": 0.33, "RPBE": 0.32}, "log10_of_the_hop's_rate_per_s": {"100 °C": {"r²SCAN": -14.0, "PBEsol": -13.5, "RPBE": -14.8, "spread": 1.3}, "400 °C": {"r²SCAN": -1.8, "PBEsol": -1.5, "RPBE": -2.2, "spread": 0.7}}, "in_r²SCAN": {"start's_distance_from_the_void_Å": 1.3, "at_the_start": {"neighbours": {"Ni": {"count": 10, "shortest_Å": 2.63, "mean_Å": 3.01}, "Ta": {"count": 7, "shortest_Å": 2.87, "mean_Å": 3.24}}, "charge_e": 0.53, "volume_Å³": 13.6, "moment_μB": 0.0, "atoms_near": "Ni 0.35 2.58 0.37; Ni -2.01 -0.17 -1.82; Ni -0.10 -1.68 2.30; Ta 2.03 -1.01 -1.75; Ta -1.84 -2.21 0.04; Ni 2.43 -1.30 0.82; Ni -2.04 2.06 0.31; Ni -0.16 -1.73 -2.36; Ta -0.62 1.28 2.56; Ta 2.27 1.15 1.81; Ni 1.16 -2.92 -0.46; Ni -0.99 2.48 -1.75; Ni -2.42 -0.55 2.16; Ta -0.21 0.84 -3.35; Ni 3.30 0.92 -0.59"}, "host_atoms_displaced_over_1_Å_at_the_start": {"Ni": 1, "Ta": 1}, "rise_in_the_cell's_pressure_on_insertion_GPa": 4.5, "estimated_change_at_a_relaxed_volume_eV": {"solution_energy": -0.4, "barrier": -0.01}, "at_the_top": {"neighbours": {"Ni": {"count": 5, "shortest_Å": 2.19, "mean_Å": 2.68}, "Ta": {"count": 11, "shortest_Å": 2.54, "mean_Å": 3.33}}, "charge_e": 0.4, "volume_Å³": 12.5, "moment_μB": 0.0, "atoms_near": "Ni 1.59 1.09 -1.04; Ni 0.37 -2.04 1.06; Ta -1.39 -1.84 -1.06; Ni -1.60 -0.37 2.18; Ni -1.91 0.26 -2.17; Ta 0.89 2.48 1.30; Ta -1.00 2.74 -0.99; Ta 2.79 0.09 1.31; Ta -3.17 0.29 0.16; Ta 0.60 0.30 3.15; Ni 1.53 -1.22 -2.62; Ta 0.15 0.82 -3.25; Ta -1.93 2.10 2.10"}, "moving_most_across_the_top": "Ni, 2.2 Å from the guest", "at_the_end": {"neighbours": {"Ni": {"count": 6, "shortest_Å": 2.45, "mean_Å": 2.87}, "Ta": {"count": 11, "shortest_Å": 2.83, "mean_Å": 3.32}}, "charge_e": 0.48, "volume_Å³": 13.1, "moment_μB": 0.0}, "jump_Å": 3.82, "neighbours_left_behind": 11, "other_atoms_that_moved_over_1_Å": ["Ta 2.3", "Ni 2.2", "Ta 1.8", "Ni 1.7", "Ni 1.7", "Ni 1.4", "Ta 1.4", "Ni 1.2", "Ni 1.2"], "band": [[0.0, 0.0], [0.8, 1.03], [1.3, 0.8], [1.8, 0.92], [2.6, 1.63], [3.5, 1.86], [4.0, 1.11], [3.8, 0.43], [3.8, 0.86], [3.9, 0.45], [3.8, 0.25]], "other_bands'_tops_eV": ["2.28 (unfinished)", "2.45 (unfinished)"], "moved_with_spin": false, "rise_in_the_cell's_pressure_from_start_to_top_GPa": 0.05}}, {"cell": 3, "solution_energy_eV": {"r²SCAN": 6.46, "PBEsol": 6.25, "RPBE": 6.2}, "barrier_eV": {"r²SCAN": 0.71, "PBEsol": 0.85, "RPBE": 0.76}, "top_over_the_element_eV": {"r²SCAN": 7.17, "PBEsol": 7.1, "RPBE": 6.96}, "end_over_start_eV": {"r²SCAN": 0.44, "PBEsol": 0.4, "RPBE": 0.52}, "log10_of_the_hop's_rate_per_s": {"100 °C": {"r²SCAN": 3.3, "PBEsol": 1.4, "RPBE": 2.6, "spread": 1.9}, "400 °C": {"r²SCAN": 7.9, "PBEsol": 6.8, "RPBE": 7.4, "spread": 1.1}}, "in_r²SCAN": {"start's_distance_from_the_void_Å": 2.7, "at_the_start": {"neighbours": {"Ni": {"count": 9, "shortest_Å": 2.45, "mean_Å": 2.93}, "Ta": {"count": 7, "shortest_Å": 2.98, "mean_Å": 3.24}}, "charge_e": 0.51, "volume_Å³": 13.5, "moment_μB": 0.0, "atoms_near": "Ni -2.21 -1.06 -0.10; Ni 1.75 1.93 -0.40; Ni 1.49 1.23 1.85; Ni 1.72 -2.08 0.83; Ni -0.90 -2.19 1.71; Ta 2.97 -0.21 -0.23; Ta -1.96 0.51 2.21; Ta -0.25 -1.12 -2.82; Ta -2.32 1.46 -1.38; Ni -0.16 1.47 -2.80; Ni 1.78 -1.93 -1.78; Ni 0.35 -0.75 3.08; Ta -0.31 3.25 0.07; Ni 2.01 0.52 -2.57; Ta 0.00 -3.29 -0.57"}, "host_atoms_displaced_over_1_Å_at_the_start": {"Ni": 2}, "rise_in_the_cell's_pressure_on_insertion_GPa": 4.36, "estimated_change_at_a_relaxed_volume_eV": {"solution_energy": -0.37, "barrier": -0.09}, "at_the_top": {"neighbours": {"Ni": {"count": 10, "shortest_Å": 2.55, "mean_Å": 3.04}, "Ta": {"count": 9, "shortest_Å": 2.71, "mean_Å": 3.43}}, "charge_e": 0.5, "volume_Å³": 13.5, "moment_μB": 0.0, "atoms_near": "Ni 1.37 1.73 -1.29; Ni 0.08 0.11 -2.70; Ni -1.24 -2.40 0.16; Ta -2.68 0.31 0.29; Ni 0.08 -1.56 2.22; Ni 1.45 -2.30 -0.85; Ta 0.04 1.54 2.40; Ta 2.82 -1.01 0.90; Ni -2.21 -1.30 -1.88; Ta 2.51 -0.32 -1.97; Ni -1.81 2.63 0.69; Ni 0.62 3.22 0.71; Ta -0.68 3.02 -1.54; Ni 1.76 -0.14 2.99; Ni -2.26 -1.28 2.44"}, "moving_most_across_the_top": "Ni, 2.6 Å from the guest", "at_the_end": {"neighbours": {"Ni": {"count": 10, "shortest_Å": 2.51, "mean_Å": 3.02}, "Ta": {"count": 8, "shortest_Å": 2.71, "mean_Å": 3.24}}, "charge_e": 0.48, "volume_Å³": 13.0, "moment_μB": 0.0}, "jump_Å": 2.01, "neighbours_left_behind": 5, "other_atoms_that_moved_over_1_Å": ["Ni 2.5", "Ni 2.5"], "band": [[0.0, 0.0], [0.3, 0.32], [0.5, 0.22], [0.8, 0.09], [1.2, 0.29], [1.6, 0.48], [1.7, 0.72], [1.8, 0.48], [1.9, 0.21], [1.9, 0.35], [2.0, 0.42]], "band's_warnings": ["neb_end_point"], "other_bands'_tops_eV": ["0.73", "1.97", "0.96 (unfinished)"], "moved_with_spin": false, "rise_in_the_cell's_pressure_from_start_to_top_GPa": 0.49}}], "run_times": ["a search for paths on the learned potential PET-MAD-S 1.6 (101 atoms): 4,295 s on 16 vCPUs (AMD EPYC).", "r²SCAN relaxations and elastic bands in our DFT code, for a guest in a void, 8 runs (101 atoms): 69 to 163 s each on one H100.", "searches for saddles and their ends with a learned potential, and not DFT, 6 runs (101 atoms): 5 to 64 s each on one shared H100.", "searches for lower electronic states, and single points in r²SCAN, PBEsol and RPBE, in our DFT code, 7 runs (100 to 101 atoms): 60 to 217 s each on one H100.", "a search for paths on the learned potential PET-MAD-S 1.6 (101 atoms): 2,601 s on 4 vCPUs (AMD EPYC).", "r²SCAN relaxation of an element's crystal in our DFT code (1 atoms): 8 s on 8 vCPUs (AMD EPYC).", "PBEsol relaxation of an element's crystal in our DFT code (1 atoms): 7 s on 8 vCPUs (AMD EPYC).", "RPBE relaxation of an element's crystal in our DFT code (1 atoms): 8 s on 8 vCPUs (AMD EPYC).", "searches for lower electronic states, and single points in r²SCAN, PBEsol and RPBE, in our DFT code, 2 runs (100 atoms): 58 to 72 s each on one H200."]}